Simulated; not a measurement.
{"formula": "Ba6Pd2Ag", "space_group": "P-31m", "property": "surface energy and work function", "of": {"face": "(1 0 -1 0)", "terminations": ["Ba2Ag, with Ba2Pd at 2.35 Å beneath it as cut", "Ba2Pd, with Ba2Pd at 2.21 Å beneath it as cut"]}, "method": {"name": "r²SCAN on a slab", "program": "dft", "known_error": "In our r²SCAN tests, work functions were 0.2 eV too low on average and up to 0.7 (37 faces of 16 crystals), and five elements' mean surface energies within 21% of measurement; compounds' are untested."}, "notes": ["The surface stress is rough: in our test on one face of a metal, it went from 0.8 to 1.9 N/m with the mesh and the thickness.", "The cut breaks 3.3 Ba–Ag (3.42 Å) and 3.3 Ba–Pd (3.18 Å) bonds per nm², for the two new faces together.", "The slab's two sides differ, so its energy and stress are their means, and any pair of numbers is in the order of the terminations.", "The slab is bare and stoichiometric. A learned potential (PET-OMat) chose its cut and starting positions, from which r²SCAN relaxed it, with its middle held. A reconstruction may have been missed, and no other thickness was tried."], "structure": {"cell": {"a": 7.994, "c": 7.666}, "sites": [["Ba", "6k", 0.3435, 0, 0.2341], ["Pd", "2c", "1/3", "2/3", 0], ["Ag", "1b", 0, 0, 0.5]], "relaxed_in": "r²SCAN", "starting_structure": "a calculated one from the Alexandria database", "slab": {"atoms": 18, "thickness_A": 13.8, "surface_cell": {"a": 7.67, "b": 7.99, "gamma": 90.0}}}, "values": {"mean_surface_energy_J_per_m2": 0.46, "work_function_eV": [2.41, 2.31], "mean_tensile_surface_stress_averaged_over_directions_N_per_m": 0.1, "outer_atoms_move_out_from_slab_middle_A": [{"Ba": -0.09, "Ag": -0.13}, {"Ba": -0.02, "Pd": -0.33}]}, "ground_state": {"method": "r²SCAN", "program": "dft", "energy_above_hull_meV_per_atom": 17, "magnetic_order": "none"}, "notes_on_the_results": {"notes": ["Another cut of this face gives 0.48 J/m²."]}, "run_times": {"this_property": ["The learned potential PET-OMat, first guess at the structure, which DFT may not use (9 atoms): 11 s on 4 vCPUs (AMD EPYC).", "The learned potential PET-OMat, screening and relaxations of candidate slabs, 3 runs (at most 112 atoms): from 36 s (1 face) to 2.9 min (12 faces) on 16 vCPUs (AMD EPYC), summing to 4.1 min.", "r²SCAN relaxation in a fixed cell, 2 runs (18 atoms, 25 k-points, cell with vacuum, 4 steps): 85 s to 2.1 min each on 4 vCPUs.", "r²SCAN relaxation in a fixed cell (36 atoms, 15 k-points, cell with vacuum, 4 steps): 6 s on one H100 GPU.", "r²SCAN relaxation in a fixed cell, 2 runs (cell with vacuum, 5 steps): 58 s (36 atoms, 15 k-points) and 66 s (27 atoms, 20 k-points) on 16 vCPUs (AMD EPYC).", "r²SCAN single point, 8 runs: from 39 s (18 atoms, 49 k-points, cell with vacuum) to 5.8 min (27 atoms, 35 k-points, cell with vacuum) on 4 vCPUs, summing to 29 min.", "r²SCAN single point, 2 runs: 45 s (18 atoms, 280 k-points) and 77 s (36 atoms, 28 k-points, cell with vacuum) on 16 vCPUs.", "Together these used 4.4 vCPU-hours and 6 s of an H100.", "These runs were for 5 cuts of its faces together."]}}